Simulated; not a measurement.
{"formula": "C10H18O5", "space_group": "C2", "property": "electric field gradients and quadrupole couplings", "method": {"name": "r²SCAN+rVV10", "program": "dft", "known_error": "In our tests on 74 crystals, 83 quadrupole couplings of various elements lay typically 10% from the measured ones, and within 25% four times in five, though small ones can be far off."}, "notes": ["The gradients are for atoms at rest. Vzz is the tensor's principal value of largest size. A coupling is the size of eQVzz/h, for the isotope's tabulated quadrupole moment Q (Stone, IAEA, INDC(NDS)-0833, 2021). A site's number counts its element's sites in the structure's order.", "Our tests had no ²H. Where water or a CH₃, NH₃ or NH₄ group turns, a measured coupling is an average, and can be far smaller.", "The remaining notes are on the crystal's structure and ground state.", "In a crystal of molecules, the gap in r²SCAN+rVV10 was typically 35 to 45% narrower than by G₀W₀ in our tests."], "caution": "Some of these results are doubtful; see the notes after them.", "structure": {"cell": {"a": 8.691, "b": 6.716, "c": 17.679, "beta": 90.71}, "sites": [["C", "4c", 0.05, 0, 0.1639], ["C", "4c", 0.1164, 0.502, 0.6842], ["C", "4c", 0.1425, 0.5074, 0.1271], ["C", "4c", 0.1456, 0.4162, 0.6061], ["C", "4c", 0.159, 0.2848, 0.1204], ["C", "4c", 0.2138, 0.0162, 0.1973], ["C", "4c", 0.2133, 0.2172, 0.0429], ["C", "4c", 0.2219, 0.0048, 0.2826], ["C", "4c", 0.206, 0.0511, 0.6358], ["C", "4c", 0.2301, 0.7592, 0.3765], ["H", "4c", 0.0355, 0.9556, 0.7949], ["H", "4c", 0.0449, 0.8944, 0.1168], ["H", "4c", 0.0458, 0.4003, 0.7176], ["H", "4c", 0.052, 0.5574, 0.0882], ["H", "4c", 0.0439, 0.348, 0.5793], ["H", "4c", 0.0605, 0.6469, 0.6825], ["H", "4c", 0.1108, 0.5479, 0.1846], ["H", "4c", 0.1098, 0.0577, 0.6754], ["H", "4c", 0.1337, 0.2636, -0.0019], ["H", "4c", 0.1437, 0.7562, 0.4214], ["H", "4c", 0.1552, 0.1293, 0.306], ["H", "4c", 0.1621, 0.823, 0.5683], ["H", "4c", 0.1735, 0.7806, 0.9681], ["H", "4c", 0.2037, 0.4594, 0.3381], ["H", "4c", 0.2239, 0.0556, 0.0412], ["H", "4c", 0.2092, 0.4043, 0.8269], ["H", "4c", 0.2498, 0.5816, 0.1128], ["H", "4c", 0.248, 0.0274, 0.4852], ["O", "4c", 0.0152, 0.1965, 0.1385], ["O", "4c", 0.1569, 0.8202, 0.3068], ["O", "4c", 0.1558, 0.9693, 0.5656], ["O", "4c", 0.2023, 0.5757, 0.5613], ["O", "4c", 0.2373, 0.7126, 0.8229]], "relaxed_in": "r²SCAN+rVV10", "starting_structure": "a measured one from the Crystallography Open Database"}, "values": {"sites": {"C1": {"Vzz_1e21_V_per_m2": 3.96, "asymmetry": 0.25}, "C2": {"Vzz_1e21_V_per_m2": -0.8, "asymmetry": 0.8}, "C3": {"Vzz_1e21_V_per_m2": 0.67, "asymmetry": 0.59}, "C4": {"Vzz_1e21_V_per_m2": 3.48, "asymmetry": 0.23}, "C5": {"Vzz_1e21_V_per_m2": -3.57, "asymmetry": 1.0}, "C6": {"Vzz_1e21_V_per_m2": 3.84, "asymmetry": 0.17}, "C7": {"Vzz_1e21_V_per_m2": 0.32, "asymmetry": 0.47}, "C8": {"Vzz_1e21_V_per_m2": 3.71, "asymmetry": 0.1}, "C9": {"Vzz_1e21_V_per_m2": 3.62, "asymmetry": 0.19}, "C10": {"Vzz_1e21_V_per_m2": 3.73, "asymmetry": 0.05}, "H1": {"Vzz_1e21_V_per_m2": 2.71, "asymmetry": 0.06, "isotope": "2H", "quadrupole_coupling_size_MHz": 0.187, "highest_NQR_line_MHz": 0.143}, "H2": {"Vzz_1e21_V_per_m2": 2.7, "asymmetry": 0.06, "isotope": "2H", "quadrupole_coupling_size_MHz": 0.187, "highest_NQR_line_MHz": 0.143}, "H3": {"Vzz_1e21_V_per_m2": 2.7, "asymmetry": 0.02, "isotope": "2H", "quadrupole_coupling_size_MHz": 0.186, "highest_NQR_line_MHz": 0.141}, "H4": {"Vzz_1e21_V_per_m2": 2.83, "asymmetry": 0.04, "isotope": "2H", "quadrupole_coupling_size_MHz": 0.195, "highest_NQR_line_MHz": 0.148}, "H5": {"Vzz_1e21_V_per_m2": 2.6, "asymmetry": 0.07, "isotope": "2H", "quadrupole_coupling_size_MHz": 0.18, "highest_NQR_line_MHz": 0.138}, "H6": {"Vzz_1e21_V_per_m2": 2.72, "asymmetry": 0.01, "isotope": "2H", "quadrupole_coupling_size_MHz": 0.188, "highest_NQR_line_MHz": 0.141}, "H7": {"Vzz_1e21_V_per_m2": 2.78, "asymmetry": 0.03, "isotope": "2H", "quadrupole_coupling_size_MHz": 0.192, "highest_NQR_line_MHz": 0.146}, "H8": {"Vzz_1e21_V_per_m2": 2.64, "asymmetry": 0.05, "isotope": "2H", "quadrupole_coupling_size_MHz": 0.183, "highest_NQR_line_MHz": 0.139}, "H9": {"Vzz_1e21_V_per_m2": 2.77, "asymmetry": 0.02, "isotope": "2H", "quadrupole_coupling_size_MHz": 0.192, "highest_NQR_line_MHz": 0.145}, "H10": {"Vzz_1e21_V_per_m2": 2.57, "asymmetry": 0.04, "isotope": "2H", "quadrupole_coupling_size_MHz": 0.178, "highest_NQR_line_MHz": 0.135}, "H11": {"Vzz_1e21_V_per_m2": 2.59, "asymmetry": 0.04, "isotope": "2H", "quadrupole_coupling_size_MHz": 0.179, "highest_NQR_line_MHz": 0.136}, "H12": {"Vzz_1e21_V_per_m2": 3.13, "asymmetry": 0.17, "isotope": "2H", "quadrupole_coupling_size_MHz": 0.216, "highest_NQR_line_MHz": 0.171}, "H13": {"Vzz_1e21_V_per_m2": 2.82, "asymmetry": 0.02, "isotope": "2H", "quadrupole_coupling_size_MHz": 0.195, "highest_NQR_line_MHz": 0.147}, "H14": {"Vzz_1e21_V_per_m2": 2.68, "asymmetry": 0.07, "isotope": "2H", "quadrupole_coupling_size_MHz": 0.185, "highest_NQR_line_MHz": 0.142}, "H15": {"Vzz_1e21_V_per_m2": 2.83, "asymmetry": 0.03, "isotope": "2H", "quadrupole_coupling_size_MHz": 0.196, "highest_NQR_line_MHz": 0.148}, "H16": {"Vzz_1e21_V_per_m2": 2.54, "asymmetry": 0.03, "isotope": "2H", "quadrupole_coupling_size_MHz": 0.175, "highest_NQR_line_MHz": 0.133}, "H17": {"Vzz_1e21_V_per_m2": 2.77, "asymmetry": 0.03, "isotope": "2H", "quadrupole_coupling_size_MHz": 0.191, "highest_NQR_line_MHz": 0.145}, "H18": {"Vzz_1e21_V_per_m2": 3.0, "asymmetry": 0.2, "isotope": "2H", "quadrupole_coupling_size_MHz": 0.208, "highest_NQR_line_MHz": 0.166}, "O1": {"Vzz_1e21_V_per_m2": -18.7, "asymmetry": 0.86, "Vzz_axis": "at 89° to its shortest bond (to C)", "isotope": "17O", "quadrupole_coupling_size_MHz": 11.6, "highest_NQR_line_MHz": 3.14}, "O2": {"Vzz_1e21_V_per_m2": -18.4, "asymmetry": 0.98, "isotope": "17O", "quadrupole_coupling_size_MHz": 11.4, "highest_NQR_line_MHz": 3.03}, "O3": {"Vzz_1e21_V_per_m2": -15.7, "asymmetry": 0.99, "isotope": "17O", "quadrupole_coupling_size_MHz": 9.72, "highest_NQR_line_MHz": 2.58}, "O4": {"Vzz_1e21_V_per_m2": -16.3, "asymmetry": 0.93, "Vzz_axis": "at 89° to the line to its nearest atom, an H", "isotope": "17O", "quadrupole_coupling_size_MHz": 10.1, "highest_NQR_line_MHz": 2.69}, "O5": {"Vzz_1e21_V_per_m2": -19.0, "asymmetry": 0.9, "Vzz_axis": "at 89° to its shortest bond (to C)", "isotope": "17O", "quadrupole_coupling_size_MHz": 11.8, "highest_NQR_line_MHz": 3.17}}}, "ground_state": {"method": "r²SCAN+rVV10", "program": "dft", "energy_above_hull_meV_per_atom": 179, "magnetic_order": "none"}, "notes_on_the_results": {"notes": ["By Löwdin's projections, O1's p orbital along the axis of Vzz holds 1.88 electrons, and the two across it 1.43 each on average; O2's p orbital along the axis of Vzz holds 1.89 electrons, and the two across it 1.43 each on average; O5's p orbital along the axis of Vzz holds 1.89 electrons, and the two across it 1.43 each on average. These counts move charge from anions to cations, so they compare only between sites with like neighbours, and to about 0.03 electron. In our tests such counts followed large changes of a gradient, but not always those of about 10%.", "Where the asymmetry is near 1, Vzz's sign and axis say little.", "The remaining notes are on the crystal's structure and ground state.", "Its volume ends 6% smaller than in the measured structure from which it began. The calculation leaves out thermal and zero-point expansion."]}, "run_times": {"this_property": ["r²SCAN+rVV10 single point with electric field gradients (66 atoms, 100 k-points): 16 s on 16 vCPUs (AMD EPYC).", "r²SCAN+rVV10 single point (66 atoms, 100 k-points): 21 s on 16 vCPUs (AMD EPYC).", "Together these used 9.9 vCPU-minutes."]}}